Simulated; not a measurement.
{"formula": "NaLiHSiB3O8", "space_group": "P2_1/c", "property": "the elastic constants, and the bulk, shear and Young's moduli, in a hybrid", "method": {"name": "small strains in a hybrid, starting from the crystal as relaxed in r²SCAN0", "program": "dft", "run_in": "r²SCAN0", "as_run": ["The DFT code strained the relaxed crystal in r²SCAN0. Its stresses are corrected for a coarse k-mesh by runs of r²SCAN."], "in_general": "The crystal is strained slightly along each independent direction, in the hybrid that relaxed it and its own magnetic order. Each cell's atoms are relaxed on a coarse k-mesh, and r²SCAN's change of stress on a fine one corrects for that, except in a magnetic or correlated insulator, or where a strain nearly closes r²SCAN's gap. The moduli are Hill's means at 0 K. The DFT code relaxes the crystal and each strained cell's atoms, and gives the stresses. Our own scripts combine them and fit the constants."}, "notes": ["The DFT code strained the relaxed crystal in r²SCAN0. Its stresses are corrected for a coarse k-mesh by runs of r²SCAN."], "values": {"bulk_modulus_in_GPa": 59, "shear_modulus_in_GPa": 39, "Young's_modulus_in_GPa": 96}, "structure": {"cell": {"a": 6.715, "b": 13.728, "c": 7.64, "beta": 124.18}, "sites": [["Na", "4e", 0.0271, 0.0081, 0.2456], ["Li", "4e", 0.4594, 0.2003, 0.129], ["H", "4e", 0.3124, 0.615, 0.0552], ["Si", "4e", 0.0419, 0.7477, 0.7052], ["B", "4e", 0.2339, 0.1515, 0.6872], ["B", "4e", 0.3173, 0.6502, 0.5805], ["B", "4e", 0.4647, 0.0054, 0.7172], ["O", "4e", 0.0307, 0.154, 0.7113], ["O", "4e", 0.1239, 0.6583, 0.3576], ["O", "4e", 0.1871, 0.2218, 0.5239], ["O", "4e", 0.2492, 0.0513, 0.6223], ["O", "4e", 0.2724, 0.7158, 0.7055], ["O", "4e", 0.3184, 0.5468, 0.643], ["O", "4e", 0.4547, 0.1736, 0.8846], ["O", "4e", 0.4683, 0.5912, 0.167]], "relaxed_in": "r²SCAN0", "starting_structure": "a measured one from the Crystallography Open Database"}, "notes_on_the_results": {"notes": ["Elastic constants in GPa (atoms relaxed under strains of about 1%, x along a and y in the plane of a and b): C₁₁ = 129, C₁₂ = 27.7, C₁₃ = 10.0, C₂₂ = 113, C₂₃ = 43.1, C₃₃ = 135, C₄₄ = 34.8, C₅₅ = 46.9, C₆₆ = 30.8, C₁₅ = 5.8, C₂₅ = 4.3, C₃₅ = 17.1, C₄₆ = 12.8.", "A polycrystal, by Hill's mean: bulk modulus 58.9 GPa, shear modulus 39.2 GPa, Young's modulus 96.3 GPa, Poisson's ratio 0.23.", "Held at r²SCAN0's lattice and not its own, and with its atoms relaxed, r²SCAN gives a bulk modulus of 61.6 GPa and a shear modulus of 38.3 GPa."]}, "run_times": {"this_calculation": ["r²SCAN relaxation in a fixed cell for the elastic constants, 9 runs (60 atoms, 40 k-points): from 38 s (7 steps) to 2.0 min (6 steps) on 16 vCPUs, summing to 9.7 min.", "r²SCAN0 relaxation in a fixed cell for the elastic constants, 8 runs (60 atoms, 6 k-points): from 31 s (4 steps) to 85 s (6 steps) on 16 vCPUs, summing to 6.0 min.", "r²SCAN single point for the elastic constants, 8 runs (60 atoms, 6 k-points): 15 to 17 s each on 4 vCPUs (AMD EPYC), summing to 2.1 min.", "r²SCAN single point for the elastic constants, 8 runs (60 atoms, 40 k-points): 10 to 22 s each on 16 vCPUs, summing to 1.9 min.", "Together these used 4.8 vCPU-hours."]}}